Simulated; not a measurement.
{"formula": "Ba4As2O", "space_group": "Cmce", "property": "effective masses", "method": {"name": "r²SCAN+rVV10 without spin–orbit coupling or phonons, as the bare bands' conductivity masses, averaged over each edge's carriers at 300 K", "program": "The DFT code and BoltzTraP2 26.3.1", "known_error": "In our tests against HSE06 with spin–orbit coupling, r²SCAN's mean masses were 8% off for the electrons of 12 semiconductors and 13% off for the holes of nine, which were mostly too light."}, "notes": ["A carrier's mass is the harmonic mean over directions.", "The distance to the next band is the least at one k-point, among the states within 0.1 eV of the edge.", "Coordinates of k are in the reciprocal axes of the conventional cell."], "caution": "The crystal's structure or ground state is in some doubt; see the notes after the results.", "values": {"electron_mass_mₑ": 0.36, "electron_masses_by_direction_mₑ": {"along a": 0.26, "along c": 0.27, "along b": 1.2}, "electron_density_of_states_mass_mₑ": 0.42, "effective_density_of_conduction_states_at_300_K_per_cm3": 6.8e+18, "conduction_bottom_at": "zone-boundary point k = (0, 1, 0)", "distance_to_the_next_conduction_band_eV": 0.45, "hole_mass_mₑ": 0.62, "hole_masses_by_direction_mₑ": {"along c": 0.42, "along a": 0.52, "along b": 1.9}, "hole_density_of_states_mass_mₑ": 0.78, "effective_density_of_valence_states_at_300_K_per_cm3": 1.7e+19, "valence_top_at": "zone-boundary point k = (0, 1, 0)", "distance_to_the_next_valence_band_eV": 0.03}, "structure": {"cell": {"a": 7.223, "b": 17.069, "c": 7.389}, "sites": [["Ba", "8e", 0.25, 0.0121, 0.25], ["Ba", "8f", 0, 0.1748, 0.9598], ["As", "8f", 0, 0.1357, 0.5145], ["O", "4a", 0, 0, 0]], "relaxed_in": "r²SCAN+rVV10", "starting_structure": "a calculated one from the Alexandria database"}, "ground_state": {"method": "r²SCAN+rVV10", "program": "dft", "energy_above_hull_meV_per_atom": 0, "magnetic_order": "none"}, "notes_on_the_results": {"notes": ["The remaining notes are on the crystal's structure and ground state.", "At its size, the gap in r²SCAN+rVV10 is typically 20 to 40% too narrow, by our tests, and can be under half the real one."]}, "run_times": {"this_property": ["r²SCAN+rVV10 single point with band energies, 6 runs (14 atoms, 24 k-points): from 11 s (bands at 27 k-points) to 35 s (bands at 320 k-points) on 16 vCPUs (AMD EPYC), summing to 2.2 min.", "BoltzTraP2, band interpolation and Boltzmann transport (14 atoms, 7 bands, 619 irreducible k-points): 13 s on 4 vCPUs (Intel Xeon).", "Together these used 36 vCPU-minutes."]}}